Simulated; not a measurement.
{"formula": "Zr2AuSb3", "space_group": "P-4m2", "property": "electric field gradients and quadrupole couplings", "method": {"name": "r²SCAN", "program": "dft", "known_error": "These runs use's own PAW data, which differ from the ground state's."}, "notes": ["The gradients are for atoms at rest. Vzz is the tensor's principal value of largest size. A coupling is the size of eQVzz/h, for the isotope's tabulated quadrupole moment Q (Stone, IAEA, INDC(NDS)-0833, 2021). A site's number counts its element's sites in the structure's order.", "Spin–orbit coupling is left out, which can move the gradients at and beside Au and Sb. In our tests it moved some heavy elements' by next to nothing, and Bi's in Bi₂Se₃ by over half."], "caution": "Some of these results are doubtful; see the notes after them.", "values": {"sites": {"Zr": {"Vzz_1e21_V_per_m2": -1.52, "asymmetry": 0.78, "isotope": "91Zr", "quadrupole_coupling_size_MHz": 6.47, "highest_NQR_line_MHz": 1.77}, "Au": {"Vzz_1e21_V_per_m2": 20.5, "asymmetry": 0.0, "Vzz_axis": "along c", "isotope": "197Au", "quadrupole_coupling_size_MHz": 271, "highest_NQR_line_MHz": 136}, "Sb1": {"Vzz_1e21_V_per_m2": -25.4, "asymmetry": 0.0, "isotope": "121Sb", "quadrupole_coupling_size_MHz": 333, "highest_NQR_line_MHz": 100}, "Sb2": {"Vzz_1e21_V_per_m2": 6.54, "asymmetry": 0.67, "isotope": "121Sb", "quadrupole_coupling_size_MHz": 85.9, "highest_NQR_line_MHz": 24.0}}}, "structure": {"cell": {"a": 4.005, "c": 8.648}, "sites": [["Zr", "2g", 0, 0.5, 0.2679], ["Au", "1a", 0, 0, 0], ["Sb", "1b", 0.5, 0.5, 0], ["Sb", "2g", 0, 0.5, 0.6236]], "relaxed_in": "r²SCAN", "starting_structure": "a calculated one, made by putting other elements into a structure from the Materials Project or the Crystallography Open Database and relaxing it with the learned potential PET-OMat"}, "ground_state": {"method": "r²SCAN", "program": "dft", "energy_above_hull_meV_per_atom": 21, "magnetic_order": "none"}, "notes_on_the_results": {"notes": ["By Löwdin's projections in the DFT code, Au's d orbitals hold 9.62 electrons, and dxy + dx²−y² − (dxz + dyz)/2 − dz² is −0.03, with z along the axis of Vzz. These counts move charge from anions to cations, so they compare only between sites with like neighbours, and to about 0.03 electron. A positive imbalance makes Vzz more positive, but uneven p orbitals, which aren't counted, often outweigh it.", "The gradient at Au is less sure than the known error says. Those of linear gold(I) were 11 to 38% too small, and those of square-planar gold(III) up to 1.9 mm/s off, most of all where the measured one is near zero.", "At Zr, Sb1 and Sb2, a coarser mesh of k-points may change the gradient by up to a quarter, or by 0.04 × 10²¹ V/m² where it is small."]}, "run_times": {"this_property": ["r²SCAN single point with electric field gradients (6 atoms, 2,800 k-points): 86 s on 4 vCPUs (Intel Xeon).", "r²SCAN single point with electric field gradients on a coarser k-mesh as a check (6 atoms, 1,280 k-points): 35 s on 4 vCPUs (Intel Xeon).", "r²SCAN single point (6 atoms, 576 k-points): 25 s on 4 vCPUs (AMD EPYC).", "Together these used 9.7 vCPU-minutes."]}}